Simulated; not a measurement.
{"formula": "Nb5Pd4Pt", "space_group": "P4/mmm", "property": "optical response and colour of a metal", "method": {"name": "r²SCAN", "program": "dft", "known_error": "In our tests on 21 metals, its reflectance near 633 nm missed the measured one by 4 percentage points in the median, but by 19 to 28 in copper, TiN and AuAl₂, and in an earlier test by 38 in VN."}, "notes": ["The spectrum is that of independent particles, without local fields or spin–orbit coupling. The free electrons' damping isn't calculated, but taken as 0.1 eV. The transitions between bands are smeared by 0.1 eV, and their lifetimes, which would smooth peaks and dips, are left out.", "A reflectance is a flat surface's at normal incidence, and the colour is that of its mirror reflection in daylight. They and ε are means over polarisations. The film is free-standing and has that mean ε, and the sunlight is AM1.5G. The sphere is far smaller than the wavelength, and a value for a range is a mean over photon energy.", "The lowest plasmon is taken as the first energy at which ε₁ rises through zero with an ε₂ under 2, or under 5 if that zero is sharp. The strongest peak of energy loss can lie far higher. Over 8 eV ε₁ often grazes zero, so the plasmon can be many eV wide, and another zero could have counted. Its energy hasn't been tested against measurement."], "values": {"unscreened_plasma_energy_of_free_electrons_eV": 6.09, "least_unscreened_plasma_energy_over_polarisations_eV": 5.24, "polarisation_of_plasmon_and_onset": "across c", "lowest_plasmon_eV": 12.14, "interband_onset_eV": null, "reflectance_percent": {"450 nm": 50, "550 nm": 64, "633 nm": 68, "650 nm": 69}, "permittivity_at_633_nm": {"ε1": -15, "ε2": 26}, "interband_ε2": {"0.5 eV": 55, "0.75 eV": 43, "1 eV": 42, "1.25 eV": 44, "1.5 eV": 40, "2 eV": 24, "3 eV": 15, "5 eV": 11}, "plasmonic_quality_−ε1/ε2_at_633_nm": 0.6, "colour_CIELAB": {"L*": 84, "a*": 0, "b*": 12, "C*": 12}, "sunlight_absorbed_by_an_opaque_piece_percent": 33, "daylight_through_a_10_nm_film_percent": 21, "width_of_hyperbolic_range_eV": 0.0, "absorption_of_a_small_sphere_in_water_um2_per_um3": {"400 to 700 nm": 15, "700 to 1350 nm": 3.7}, "mean_interband_ε2_from_800_to_2500_nm": 43}, "structure": {"cell": {"a": 2.798, "c": 20.576}, "sites": [["Nb", "1a", 0, 0, 0], ["Nb", "2g", 0, 0, 0.1999], ["Nb", "2g", 0, 0, 0.4001], ["Pd", "2h", 0.5, 0.5, 0.0999], ["Pd", "2h", 0.5, 0.5, 0.3001], ["Pt", "1d", 0.5, 0.5, 0.5]], "relaxed_in": "r²SCAN", "starting_structure": "a calculated one from the Alexandria database"}, "ground_state": {"method": "r²SCAN", "program": "dft", "energy_above_hull_meV_per_atom": 60, "magnetic_order": "none"}, "notes_on_the_results": {"notes": ["The free electrons' plasma energy is 6.09 eV (6.5 across c and 5.2 along c). The plasmon is given for light polarised across c, where the crystal conducts best. With the transitions between bands, the lowest plasmon lies at 12.14 eV, where that polarisation's ε₁ rises through zero and ε₂, with the free electrons' part, is 1.8.", "For light polarised across c, the ε₂ of the transitions between bands is already over 1 at 0.3 eV, the lowest energy that is looked at, so no onset is given. A clear window, in which it stays under 1 just above the plasmon, is looked for only where the plasmon lies under 5 eV.", "At 633 nm, by axis, ε is −20 + 30i across c and −5.2 + 16i along c. Depending on the polarisation, it reflects 74% across c and 58% along c, a contrast of 16 points.", "The absorption of a small sphere of it in water has no strong, clear peak between 0.5 and 5 eV, but rises to 45 μm² per μm³ by 5 eV. The sphere's plasmon needs ε₁ near −3.5 and a small ε₂.", "From 2.67 eV to 4.63 eV, ε₁ is negative for one polarisation and positive for another. But to count as hyperbolic it has to be larger in size than ε₂ in both, and no such range is 0.05 eV wide. Within that stretch it comes nearest at 3.52 eV, where ε is −5.1 + 16i across c and 4.3 + 13i along c."]}, "run_times": {"this_property": ["r²SCAN single point with independent-particle optics (10 atoms, 484 k-points, 242-point k-mesh for the optics, 179 bands, k·p interpolation between the k-points): 2.8 min on 4 vCPUs (AMD EPYC)."]}}